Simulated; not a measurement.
{"material": "amorphous SiO₂/largely crystalline HfO₂ with an oxide layer of 75% B and 25% Sn", "family": "dipole layers between amorphous silica and largely crystalline hafnia", "design": {"dopant": "Sn", "codopant": "B", "share": 75}, "added_cations_1e14_per_cm2": {"B": 5.44, "Sn": 1.81}, "method": "Learned potentials made this structure. NEP89 quenched the two films, and PET-MAD relaxed them, and then, with every mass set to 25 u, melted the middle of the stack at 5000 K, held it at 3200 K for 4.5 ps, cooled it to 1400 K in 9 ps and then to 100 K, and relaxed it. r²SCAN at 500 eV (PAW, Γ point, dipole correction) then relaxed it for up to 12 steps, towards 0.12 eV/Å. Atoms tagged 0 stayed where the potentials put them, and those tagged 2 moved as one body. The undoped stacks' and crystalline oxides' values were calculated beforehand in the DFT code, with the same PAW files. A threshold shift is the vacuum step of a blank, which is the same stack with a layer of HfO₂, less this stack's.", "check_against_measurements": "This method missed its check: for six elements, differences between mean shifts were 0.32 V off, where 0.25 was allowed and predicting no change gives 0.44. That supports a large change's direction, and not its size. The other quantities are unchecked. No measured shift was compared for B. No measured shift was compared for Sn.", "limits": "There is no silicon channel, gate metal or fixed charge, and the layer was put at the interface by hand. The potentials have no explicit long-range electrostatics. PET-MAD's energies favour large dipoles more than r²SCAN's do, so it probably exaggerates differences between layers. The slab's free faces can set its gap. The melt's height is fixed by an assumed volume for each oxide, which the added thickness mostly repeats.", "note": "This is one small glass. Its step scatters from glass to glass by 0.6 to 1.2 V, depending on the layer, so only the mean of many is a prediction. A state's shares are as the DFT code divides it among the atoms, and another division would give other shares.", "zero_of_the_shifts": "The blank only adds HfO₂ to HfO₂, which should shift nothing, yet its vacuum step lies 0.26 ± 0.05 V from that of the stack with no layer, for an unknown cause. So the zero of these shifts is unsure by about that much, and those from the blank were mostly more negative than the measured ones. This layer's mean shift is negative from the blank and positive from the stack with no layer, so the calculation doesn't show which way it moves a threshold.", "threshold_shift_of_all_cells_V": {"mean": -0.013, "standard_error": 0.08, "cells": 111, "mean_from_the_stack_with_no_layer": 0.24}, "r2SCAN": {"vacuum_step_hafnia_less_silica_eV": -1.491, "slab_gap_eV": 2.235, "highest_filled_state_shares": {"O": 0.94, "Si": 0.0, "Hf": 0.03, "B": 0.03, "Sn": 0.0}, "lowest_empty_state_shares": {"O": 0.53, "Si": 0.01, "Hf": 0.06, "B": 0.01, "Sn": 0.4}, "threshold_shift_V": 0.515, "largest_force_left_eV_per_angstrom": 1.577, "dopants": {"B": {"effective_coordination_number": 3.06, "oxygen_bond_angstrom": 1.383, "share_of_its_oxygens_on_Si": 0.13, "share_of_its_oxygens_on_Hf": 0.47}, "Sn": {"effective_coordination_number": 4.92, "oxygen_bond_angstrom": 2.033, "share_of_its_oxygens_on_Si": 0.11, "share_of_its_oxygens_on_Hf": 0.56}}, "Si_O_Si_bridges": 47, "oxygens_on_one_Si": 2, "O_O_bonds": 0}, "structure_from_the_learned_potentials": {"cell_angstrom": [10.5, 10.5, 29.0], "elements": "O O O O O O Si O Si Si Si O O O O O Si Si Si O O O O O O Si Si Si O O O Si O O O O Si O O O O Si O O O O Si Si O O Si Si O O Si O O O O O Si Si Si Si O O O Si O O O Si O O Hf O O Hf O Hf O O O Hf O Hf O O O O Hf O Hf Hf Hf Hf O O O O O O Hf O O O Hf O Hf O O O O Hf O O Hf Hf O O O Hf O O Hf O Hf O O O Hf Hf O O O Hf Hf O O O O Hf O O B O O O Sn O Sn B B B O B O O O O O O O B O", "tags": "101110011011010001010010011000100001011110010000100011110011111001010101211122122221221112212111211211222111121122221212211221122111221221112221111111111111111111111", "positions_angstrom": [[7.773, 2.659, 9.801], [5.072, 6.774, 6.548], [5.885, 5.821, 9.741], [7.958, 4.477, 11.727], [1.08, 8.216, 11.995], [7.881, 7.636, 6.211], [1.552, 8.604, 6.553], [5.935, 8.294, 10.996], [4.325, 5.379, 9.841], [4.148, 9.952, 6.386], [8.33, 0.266, 11.727], [3.822, 6.367, 11.046], [2.979, 3.093, 6.455], [3.602, 2.052, 12.354], [3.766, 5.393, 8.278], [9.77, 1.144, 8.643], [4.413, 2.364, 6.687], [5.845, 9.1, 12.441], [8.202, 1.289, 9.046], [4.107, 3.86, 10.375], [1.189, 4.68, 8.037], [5.832, 3.13, 6.379], [1.876, 0.155, 12.193], [2.469, 7.542, 7.418], [9.342, 5.638, 5.49], [0.96, 6.648, 11.681], [3.429, 0.514, 11.911], [9.357, 4.074, 5.936], [6.7, 7.83, 8.402], [0.802, 9.751, 7.417], [1.129, 6.463, 10.04], [0.252, 5.694, 8.898], [4.373, 0.968, 5.838], [9.897, 6.681, 7.898], [2.63, 5.498, 5.955], [8.082, 6.898, 10.51], [3.447, 0.871, 8.84], [8.443, 1.84, 12.13], [0.674, 9.845, 9.977], [6.009, 2.746, 11.786], [9.983, 6.111, 12.078], [7.42, 2.819, 6.659], [1.883, 1.278, 8.657], [4.304, 4.529, 12.875], [0.444, 3.66, 5.849], [4.423, 2.023, 8.275], [1.805, 4.212, 6.58], [0.62, 0.262, 8.656], [7.09, 10.147, 12.494], [3.784, 10.035, 7.978], [9.432, 7.019, 6.358], [6.34, 7.835, 6.825], [4.456, 9.954, 12.545], [9.651, 4.888, 9.773], [6.616, 7.264, 9.936], [1.992, 5.873, 12.638], [8.34, 2.939, 5.25], [7.462, 1.465, 7.592], [6.287, 10.045, 17.875], [3.772, 0.482, 10.335], [4.498, 3.294, 11.868], [8.882, 5.586, 11.026], [3.624, 6.0, 12.679], [3.541, 6.37, 7.003], [8.438, 3.956, 7.335], [7.96, 0.096, 10.114], [2.795, 9.296, 5.681], [7.542, 2.966, 11.383], [5.598, 9.187, 6.261], [9.739, 10.098, 12.129], [0.24, 7.899, 5.814], [0.714, 9.711, 11.589], [7.765, 3.09, 21.731], [3.735, 2.967, 18.23], [2.408, 6.661, 19.63], [6.259, 6.388, 15.082], [7.765, 10.091, 21.732], [3.927, 1.336, 22.228], [0.857, 2.95, 18.12], [1.261, 6.585, 23.324], [7.809, 1.338, 23.689], [10.293, 6.587, 21.93], [10.292, 3.087, 21.932], [7.521, 3.138, 19.636], [2.556, 4.836, 23.7], [1.262, 3.085, 23.324], [9.106, 6.616, 18.25], [3.738, 10.039, 18.098], [8.929, 1.379, 20.026], [7.808, 4.837, 23.687], [6.516, 3.084, 23.318], [1.143, 8.332, 19.828], [9.179, 4.836, 22.216], [2.255, 3.041, 19.618], [4.83, 4.781, 18.245], [7.484, 9.96, 19.585], [0.115, 1.335, 23.744], [1.193, 4.911, 19.691], [8.691, 1.438, 16.422], [5.369, 1.334, 23.75], [8.866, 9.976, 18.131], [6.381, 8.18, 19.487], [1.262, 10.084, 23.324], [0.115, 4.837, 23.746], [2.515, 6.589, 21.742], [6.384, 4.867, 19.702], [10.291, 4.859, 18.221], [8.917, 4.799, 20.118], [4.955, 1.255, 18.282], [10.291, 10.085, 21.933], [1.147, 1.318, 19.969], [3.692, 1.262, 20.08], [5.04, 10.085, 21.937], [6.516, 6.584, 23.317], [2.556, 1.339, 23.701], [5.368, 8.334, 23.749], [4.952, 8.322, 17.825], [9.179, 1.336, 22.216], [8.867, 3.294, 18.113], [2.514, 3.09, 21.741], [7.766, 6.589, 21.731], [7.601, 6.542, 19.553], [2.272, 4.156, 15.185], [2.556, 8.338, 23.698], [3.928, 8.335, 22.227], [8.87, 8.358, 20.123], [10.233, 8.429, 18.361], [5.369, 4.835, 23.749], [7.808, 8.337, 23.686], [6.274, 3.085, 17.87], [2.334, 10.083, 19.616], [10.189, 1.32, 18.406], [0.114, 8.334, 23.746], [5.04, 3.085, 21.937], [5.488, 1.123, 16.175], [6.516, 10.084, 23.318], [9.179, 8.335, 22.216], [0.24, 4.765, 16.274], [6.401, 1.308, 19.73], [3.634, 8.366, 20.139], [5.04, 6.584, 21.935], [3.927, 4.835, 22.228], [2.514, 10.091, 21.742], [3.673, 4.823, 20.062], [5.312, 2.208, 15.339], [7.853, 5.084, 16.229], [4.047, 2.656, 15.116], [3.846, 6.628, 18.224], [7.374, 10.282, 15.966], [4.322, 4.689, 16.318], [7.71, 3.15, 16.327], [3.57, 3.885, 15.53], [1.409, 5.1, 15.654], [6.794, 5.978, 16.225], [1.147, 6.71, 17.873], [1.004, 7.154, 16.497], [0.887, 10.209, 18.105], [0.155, 8.168, 16.366], [6.084, 8.292, 13.778], [4.91, 8.168, 15.903], [1.704, 6.45, 15.566], [6.427, 2.819, 14.833], [6.355, 6.397, 17.53], [5.322, 7.435, 14.677], [4.179, 6.94, 13.825]]}, "structure_after_r2SCAN": {"cell_angstrom": [10.5, 10.5, 29.0], "elements": "O O O O O O Si O Si Si Si O O O O O Si Si Si O O O O O O Si Si Si O O O Si O O O O Si O O O O Si O O O O Si Si O O Si Si O O Si O O O O O Si Si Si Si O O O Si O O O Si O O Hf O O Hf O Hf O O O Hf O Hf O O O O Hf O Hf Hf Hf Hf O O O O O O Hf O O O Hf O Hf O O O O Hf O O Hf Hf O O O Hf O O Hf O Hf O O O Hf Hf O O O Hf Hf O O O O Hf O O B O O O Sn O Sn B B B O B O O O O O O O B O", "tags": "101110011011010001010010011000100001011110010000100011110011111001010101211122122221221112212111211211222111121122221212211221122111221221112221111111111111111111111", "positions_angstrom": [[7.799, 2.653, 9.821], [5.072, 6.774, 6.548], [5.904, 5.755, 9.734], [7.971, 4.437, 11.76], [1.085, 8.178, 12.032], [7.881, 7.636, 6.211], [1.552, 8.604, 6.553], [5.888, 8.158, 11.032], [4.359, 5.289, 9.766], [4.148, 9.952, 6.386], [8.323, 0.202, 11.713], [3.747, 6.278, 10.911], [2.979, 3.093, 6.455], [3.578, 2.008, 12.26], [3.766, 5.393, 8.278], [9.77, 1.144, 8.643], [4.413, 2.364, 6.687], [5.822, 9.047, 12.379], [8.202, 1.289, 9.046], [4.165, 3.784, 10.328], [1.189, 4.68, 8.037], [5.832, 3.13, 6.379], [1.881, 0.096, 12.174], [2.469, 7.542, 7.418], [9.342, 5.638, 5.49], [0.852, 6.642, 11.642], [3.413, 0.46, 11.865], [9.357, 4.074, 5.936], [6.7, 7.83, 8.402], [0.802, 9.751, 7.417], [1.078, 6.52, 10.023], [0.252, 5.694, 8.898], [4.373, 0.968, 5.838], [9.897, 6.681, 7.898], [2.63, 5.498, 5.955], [8.062, 6.866, 10.484], [3.447, 0.871, 8.84], [8.384, 1.766, 12.164], [0.665, 9.824, 9.972], [6.023, 2.731, 11.822], [9.892, 6.145, 12.082], [7.42, 2.819, 6.659], [1.883, 1.278, 8.657], [4.204, 4.458, 12.83], [0.444, 3.66, 5.849], [4.423, 2.023, 8.275], [1.805, 4.212, 6.58], [0.62, 0.262, 8.656], [7.125, 9.987, 12.514], [3.784, 10.035, 7.978], [9.432, 7.019, 6.358], [6.34, 7.835, 6.825], [4.473, 9.929, 12.571], [9.666, 4.864, 9.787], [6.609, 7.206, 9.896], [1.863, 5.701, 12.487], [8.34, 2.939, 5.25], [7.462, 1.465, 7.592], [5.361, 9.156, 17.557], [3.809, 0.405, 10.318], [4.508, 3.234, 11.823], [8.856, 5.555, 11.008], [3.459, 5.843, 12.453], [3.541, 6.37, 7.003], [8.438, 3.956, 7.335], [7.928, 0.093, 10.121], [2.795, 9.296, 5.681], [7.548, 2.933, 11.392], [5.598, 9.187, 6.261], [9.73, 10.039, 12.117], [0.24, 7.899, 5.814], [0.708, 9.666, 11.57], [6.823, 2.062, 21.236], [2.772, 1.983, 17.749], [1.43, 5.596, 19.113], [5.67, 5.83, 14.718], [6.822, 9.063, 21.237], [2.984, 0.308, 21.733], [-0.113, 1.935, 17.656], [0.319, 5.557, 22.828], [6.867, 0.31, 23.193], [9.351, 5.559, 21.434], [9.35, 2.059, 21.436], [6.558, 2.138, 19.159], [1.614, 3.808, 23.204], [0.319, 2.057, 22.829], [8.152, 5.585, 17.743], [2.826, 9.049, 17.673], [7.977, 0.323, 19.502], [6.866, 3.809, 23.192], [5.574, 2.056, 22.823], [0.219, 7.275, 19.306], [8.236, 3.808, 21.721], [1.3, 2.047, 19.149], [3.866, 3.777, 17.741], [6.645, 9.035, 19.163], [-0.827, 0.307, 23.249], [0.219, 3.898, 19.2], [7.401, 0.297, 15.738], [4.427, 0.306, 23.254], [7.922, 8.975, 17.572], [5.459, 7.218, 19.139], [0.32, 9.056, 22.829], [-0.828, 3.809, 23.25], [1.573, 5.561, 21.247], [5.434, 3.868, 19.175], [9.321, 3.814, 17.726], [7.978, 3.754, 19.555], [3.975, 0.299, 17.917], [9.349, 9.057, 21.438], [0.18, 0.296, 19.477], [2.706, 0.263, 19.589], [4.097, 9.057, 21.441], [5.573, 5.556, 22.822], [1.614, 0.311, 23.206], [4.426, 7.306, 23.254], [4.027, 7.354, 17.714], [8.237, 0.308, 21.721], [7.883, 2.183, 17.517], [1.572, 2.062, 21.246], [6.824, 5.561, 21.236], [6.69, 5.523, 19.098], [1.254, 3.144, 14.619], [1.614, 7.31, 23.203], [2.986, 7.307, 21.732], [7.952, 7.356, 19.593], [9.29, 7.406, 17.851], [4.426, 3.807, 23.254], [6.866, 7.309, 23.191], [5.289, 2.064, 17.381], [1.368, 9.067, 19.13], [9.305, 0.271, 17.954], [-0.828, 7.306, 23.251], [4.098, 2.057, 21.441], [4.453, 0.084, 15.736], [5.574, 9.056, 22.823], [8.237, 7.307, 21.721], [-0.801, 3.618, 15.738], [5.436, 0.372, 19.338], [2.732, 7.328, 19.583], [4.098, 5.556, 21.44], [2.984, 3.807, 21.733], [1.572, 9.063, 21.247], [2.714, 3.827, 19.53], [4.243, 1.204, 14.932], [6.838, 4.085, 15.712], [2.948, 1.584, 14.802], [2.914, 5.647, 17.7], [6.086, 9.303, 15.669], [3.298, 3.704, 15.795], [6.658, 2.156, 15.84], [2.523, 2.877, 15.039], [0.318, 4.02, 15.063], [5.992, 5.161, 15.826], [0.175, 5.616, 17.292], [-0.042, 6.1, 15.941], [-0.042, 9.169, 17.621], [-0.825, 7.173, 15.859], [5.977, 8.215, 13.865], [4.649, 7.718, 15.724], [0.498, 5.376, 14.924], [5.308, 1.886, 14.438], [5.435, 5.473, 17.08], [4.967, 7.056, 14.465], [3.92, 6.978, 13.505]]}, "run_times": ["melt and quench of 2 cells with the learned potential PET-MAD, 64 runs (165 atoms): 3,891 to 7,274 s each on 4 vCPUs (AMD EPYC).", "r²SCAN relaxation, 127 runs (165 atoms): 132 to 909 s each on 16 vCPUs (AMD EPYC, Intel Xeon).", "HSE06 single point, 4 runs (165 atoms): 714 to 772 s each on 16 vCPUs (Intel Xeon)."]}